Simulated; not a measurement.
{"reaction": "[Mn(C₆H₆O₇)(H₂O)₃] + H₂O ⇌ [Mn(C₆H₅O₇)(H₂O)₄]⁻ + H⁺", "what": "Loss of a proton from Mn(II) with 1 × citrate, at a net charge of 0", "ligand": {"name": "citrate", "as_a_neutral_molecule": "C₆H₈O₇", "SMILES_without_its_movable_protons,_and_with_its_donors_numbered": "[O-:1]C(CC([O-:4])=[O:5])(CC([O-:6])=[O:7])C([O-:2])=[O:3]"}, "about": "An equilibrium in water at 25 °C and infinite dilution, of the sort that decides what wet etches, cleans and polishes dissolve and keep in solution. A complex here has one central atom, and is given in its lowest form found, with whatever number of bound waters that has. Ions and ligands are crossed to fill series, so many of these species would really precipitate, polymerise or react further, or form too slowly to be seen, and none of that is considered.", "series": ["Loss of a proton from M(II) with 1 × citrate, at a net charge of 0", "Loss of a proton from Mn(II) with 1 × L, at a net charge of 0", "Loss of a proton from Mn(II) with n × citrate, at a net charge of +3 − 3n", "Loss of a proton from Mn(II) with 1 × citrate, at a net charge of q"], "method": {"solvent": "There are two models of the water, both inside a continuum. The fuller one gives each solute 12 explicit outer waters, beyond any that are bound to its centre. The other has no outer waters. The continuum has no hydrogen bonds, and hydrates small or highly charged ions too weakly, so without outer waters a reaction that neutralises charge is often too favourable by many powers of ten.", "structures": "The learned potential OrbMol-v2, with a cheap continuum and corrections from DFT, searched the number of bound waters, the donors, the protons' places, the shape and the conformation. The lowest forms were then relaxed in B3LYP-D4 by PySCF, in C-PCM water with SMD's radii, with def2-SVP on H to F, def2-TZVP on heavier atoms (less the main groups' f functions), and diffuse functions on N, chalcogens and halogens. They were ranked by their free energy in ωB97M-V, the main method, less 8 kJ/mol for each bound water, which is our estimate of its gain from outer waters. The lowest was given outer waters, as were any close second and any likely form with one or two more bound waters, which may last only among outer ones. The lowest of those was then taken, by that method and the potential's vibrations, or by DFT's own where those were in doubt. It's used in every method. The model with no outer waters uses the form from which that cluster was begun, which needn't be its own lowest. Except under its clusters, a species is described below as it is with no outer waters.", "outer_waters": "The learned potential searched about 250 arrangements of the outer waters on that form, and B3LYP-D4 relaxed the whole of the likeliest cluster in which the solute keeps its protons and ligands. Its vibrations are from one-sided differences of DFT's forces, less the potential's estimate of their anharmonic error. A solute X has the chemical potential of X(H₂O)₁₂, less that of (H₂O)₁₂ at a twelfth of the liquid's concentration. One minimum so stands for the liquid's many arrangements. Bound waters may come off as it relaxes, which leaves more than 12 outer ones, and those further ones are subtracted at water's own chemical potential. The solute's conformation isn't searched again among the waters, so it may keep an inner hydrogen bond that they would really open. A free ligand, or an ion with only water's ligands, usually has the mean of two or three independent searches. Any CCSD(T) value with outer waters is ωB97M-V's, plus what CCSD(T) changes in the reaction without them, in which each proton is for this counted as H₃O⁺ less H₂O. There is none if a species has another form among the waters.", "free_energies": "All methods share the terms for nuclear motion: a rigid rotor with B3LYP-D4's unscaled harmonic vibrations, from differences of its forces, with Grimme's free-rotor entropy for modes under about 100 cm⁻¹. Small imaginary wavenumbers, which waters' nearly free turns often give, count as real. The terms include the spin's multiplicity and the symmetry number, which for a complex and its clusters is that of its donors on the nearest ideal polyhedron, halved if it's chiral and its ligand isn't. A linear complex has the whole molecule's, if that is larger. Other forms, conformers and orbital degeneracy aren't counted. Solutes are at 1 mol/L, and water is the pure liquid.", "stand_ins": "So it searched again, with a closed-shell element standing in for the centre, for the forms and outer waters of [Mn(C₆H₅O₇)(H₂O)₄]⁻. DFT relaxed both results with the real element, and the second was taken if it was clearly lower or a new form.", "energies": "Final energies are single points by PySCF, in the def2-TZVPD basis with density fitting, in SMD's continuum of water at 25 °C, with SMD18's radii for Br and I and at least 2 Å for each metal. Elements past Kr have def2's scalar-relativistic core potentials, and there is no other relativity, no spin–orbit coupling and no counterpoise correction. The second continuum is C-PCM, with 1.2 times the van der Waals radii (1.32 Å for H, and at least 2.4 Å for metals) and no surface tensions. The values in a vacuum are on the same structures. There most ions with two or more negative charges don't bind their last electrons, which only the basis holds in. Open shells are unrestricted. Several fillings of the centre's open shell were tried where its levels lie close.", "water": "With outer waters, a water molecule's chemical potential is the step from (H₂O)₁₂ to (H₂O)₁₃, by the means of about 16 searches of each. Without them, it's that of one molecule in the continuum, at 55.34 mol/L.", "protons": "With outer waters, the proton's chemical potential is calculated, as the step from (H₂O)₁₂ to H⁺(H₂O)₁₂. Without them it isn't calculated: its hydration free energy is −1112.5 kJ/mol, which Tissandier and colleagues derived from measurements (as given by Kelly, Cramer and Truhlar, J. Phys. Chem. B 111, 408).", "properties": "Charges, spins and Wiberg's bond orders are of ωB97M-V's orbitals in SMD, in intrinsic atomic orbitals that are built on the free atoms' Hartree–Fock orbitals. The frontier levels are that calculation's too, where the lowest empty one is often a diffuse state, and the dipole is about the centre of mass.", "tests": "Of 464 species that were searched again with twice the starts, 13 came out over 14 kJ/mol lower with outer waters, which is 2.5 powers of ten in a constant, and 13 as much higher. The largest fall was 25 kJ/mol. Of 925 searches of outer waters on ions that had several, 1 ended over 25 kJ/mol above their middle one, or the lower of two. Such a stray is left out, but wouldn't be noticed in a complex with a ligand, which nearly always has only one. In 189 reactions with no outer waters, ωB97M-V/def2-QZVPPD was 2.9 kJ/mol from the main method on average (4.2% of their free energies' mean size). In 189 reactions with no outer waters, ωB97M-V by Psi4 was 0.9 kJ/mol from the main method on average (1.3% of their free energies' mean size).", "runs": "The runs below include those on rival forms, whose warnings needn't apply to the forms that are used."}, "results": [{"model": "with 12 outer waters", "equation": "[Mn(C₆H₆O₇)(H₂O)₃] + H₂O ⇌ [Mn(C₆H₅O₇)(H₂O)₄]⁻ + H⁺", "known_error": "Against 183 pKa values of complexes and oxoacids that were measured, or follow from measured constants, ωB97M-V's values with 12 outer waters were 1.6 powers of ten off on average (26% of their mean size), with a mean error of −0.3. The other methods' average misses were: PBE0-D3(BJ) 2.2, r²SCAN-D4 2.6, CCSD(T) 2.1 (on 81). Between like-charged cases that differ only in the ion or the ligand, the 1548 changes were off by 55% of their measured mean size, and 90% of the 1221 of a power of ten or more had the right sign. Within one oxidation state, the 563 changes were off by 80% of their measured mean size, and 85% of the 362 of a power of ten or more had the right sign. The check of ωB97M-V, whose marks were 2 powers of ten, 50% and 85%, was missed. For the 50 with this case's charges, the mean error was −1.0, with a standard deviation of 2.2. For the 6 with this ion, the mean error was −0.4, with a standard deviation of 2.2. For the 13 with this ligand, the mean error was −0.9, with a standard deviation of 1.4.", "scatter": "Independent searches of one solute's outer waters scatter by about 6 kJ/mol, which here is a standard deviation of about 1.4 in the value.", "pKa": {"ωB97M-V": 2.6, "PBE0-D3(BJ)": 3.2, "r²SCAN-D4": 1.2}, "agreement": "The 3 methods agree in sign, and span 2.0, or 77% of ωB97M-V's value. They share the structures and the model of the water, whose errors aren't in that spread."}, {"model": "with no outer waters", "equation": "[Mn(C₆H₆O₇)(H₂O)₃] + H₂O ⇌ [Mn(C₆H₅O₇)(H₂O)₄]⁻ + H⁺", "known_error": "Against 184 pKa values of complexes and oxoacids that were measured, or follow from measured constants, ωB97M-V's values with no outer waters were 3.7 powers of ten off on average (61% of their mean size), with a mean error of −1.6. The other methods' average misses were: PBE0-D3(BJ) 3.7, r²SCAN-D4 3.6, LC-ωPBE-D3(BJ) 3.8, CCSD(T) 4.3 (on 98). Between like-charged cases that differ only in the ion or the ligand, the 1583 changes were off by 91% of their measured mean size, and 87% of the 1256 of a power of ten or more had the right sign. Within one oxidation state, the 564 changes were off by 118% of their measured mean size, and 85% of the 363 of a power of ten or more had the right sign. The check of ωB97M-V, whose marks were 2 powers of ten, 50% and 85%, was missed. For the 51 with this case's charges, the mean error was −1.4, with a standard deviation of 3.9. For the 6 with this ion, the mean error was −0.8, with a standard deviation of 2.0. For the 13 with this ligand, the mean error was −1.4, with a standard deviation of 2.1.", "pKa": {"ωB97M-V": 7.0, "PBE0-D3(BJ)": 10.5, "r²SCAN-D4": 8.3, "LC-ωPBE-D3(BJ)": 11.1}, "agreement": "The 4 methods agree in sign, and span 4.1, or 59% of ωB97M-V's value. They share the structures and the model of the water, whose errors aren't in that spread.", "in_another_continuum": {"ωB97M-V in C-PCM": 6.9}}], "free_energy's_parts_kJ_per_mol": {"ωB97M-V energy in a vacuum": 1314.6, "ωB97M-V SMD solvation": -154.8, "the protons' cited hydration": -1112.5, "B3LYP-D4 nuclear motion, with spin and symmetry": -7.4, "total with no outer waters": 39.9, "ωB97M-V change to the model with outer waters": -25.0, "total with 12 outer waters": 14.8}, "species": [{"species": "[Mn(C₆H₆O₇)(H₂O)₃]", "spin": "sextet", "spins_tried": ["sextet"], "ωB97M-V_⟨S²⟩": 8.752, "coordination_number": 6, "shape": "octahedral", "opposite_each_other": ["H₂O and alcohol OH of C₆H₆O₇", "H₂O and carboxyl O (like atom 2) of C₆H₆O₇", "H₂O and carboxyl O (like atom 4) of C₆H₆O₇"], "bonds_to_the_centre": [{"donor": "carboxyl O (like atom 4) of C₆H₆O₇", "B3LYP-D4_lengths_Å": [2.099], "ωB97M-V_bond_orders": [0.21]}, {"donor": "carboxyl O (like atom 2) of C₆H₆O₇", "B3LYP-D4_lengths_Å": [2.175], "ωB97M-V_bond_orders": [0.17]}, {"donor": "alcohol OH of C₆H₆O₇", "B3LYP-D4_lengths_Å": [2.287], "ωB97M-V_bond_orders": [0.12]}, {"donor": "H₂O", "B3LYP-D4_lengths_Å": [2.207, 2.219, 2.22], "ωB97M-V_bond_orders": [0.15, 0.15, 0.15]}], "ωB97M-V_charges_e": {"Mn": 1.45, "C₆H₆O₇": -1.7, "H₂O, on average": 0.08}, "ωB97M-V_spin_on_the_centre": 4.79, "the_ligands'_movable_protons_are_on": {"alcohol O, bound to the centre": 1, "carboxyl O (like atom 4)": 1}, "most_positive_proton": {"on": "O", "ωB97M-V_charge_e": 0.435, "B3LYP-D4_bond_length_Å": 0.971}, "ωB97M-V_levels_eV": {"highest filled": -9.03, "lowest empty": 0.507}, "ωB97M-V_dipole_D": 28.78, "ωB97M-V_SMD_solvation_energy_kJ_per_mol": -301.7, "B3LYP-D4_zero_point_energy_kJ_per_mol": 527.6, "symmetry_number": 0.5, "searched": {"relaxations by the learned potential": 308, "constitutions ranked by DFT": 32, "forms that DFT began to relax": 9}, "other_forms": [{"form": "[Mn(C₆H₆O₇)(H₂O)₅]", "spin": "sextet", "shape": "octahedral", "donors": {"carboxyl O (like atom 4) of C₆H₆O₇": 1, "H₂O": 5}, "the_ligands'_movable_protons_are_on": {"alcohol O": 1, "carboxyl O (like atom 4)": 1}, "free_energy_above_it_with_no_outer_waters_kJ_per_mol": {"ωB97M-V": 15.7, "PBE0-D3(BJ)": 13.0, "r²SCAN-D4": 7.9, "LC-ωPBE-D3(BJ)": 24.4}}, {"form": "[Mn(C₆H₆O₇)(H₂O)₄]", "spin": "sextet", "shape": "octahedral", "donors": {"alcohol OH of C₆H₆O₇": 1, "carboxyl O (like atom 2) of C₆H₆O₇": 1, "H₂O": 4}, "the_ligands'_movable_protons_are_on": {"alcohol O, bound to the centre": 1, "carboxyl O (like atom 4)": 1}, "free_energy_above_it_with_no_outer_waters_kJ_per_mol": {"ωB97M-V": 11.1, "PBE0-D3(BJ)": 12.7, "r²SCAN-D4": 11.1, "LC-ωPBE-D3(BJ)": 14.2}}], "B3LYP-D4_harmonic_wavenumbers_cm⁻¹": "26 33 41 52 54 61 75 84 91 96 98 102 114 127 145 175 178 231 245 251 278 285 297 312 322 332 336 343 363 406 428 478 489 497 499 532 539 574 632 679 711 743 821 852 888 925 938 966 1064 1074 1097 1116 1224 1273 1302 1324 1349 1372 1379 1417 1423 1448 1518 1573 1574 1577 1590 1606 1736 2559 3052 3061 3128 3142 3739 3751 3753 3754 3827 3829 3830", "B3LYP-D4_atoms_Å": "Mn 0.000 0.000 0.000; O 1.266 1.831 -0.525; C 0.612 2.980 0.043; C 1.672 4.104 0.135; C 1.213 5.539 0.358; O 0.353 5.771 1.328; O 1.662 6.459 -0.313; C -0.520 3.383 -0.916; C -1.603 2.363 -1.295; O -2.578 2.805 -1.935; O -1.472 1.132 -0.979; C 0.044 2.587 1.440; O -0.091 1.360 1.695; O -0.271 3.510 2.234; H 2.234 4.096 -0.807; H 2.378 3.862 0.948; H -0.055 3.705 -1.862; H -1.039 4.263 -0.510; O 0.579 -1.112 -1.831; O -1.457 -1.469 0.769; O 1.708 -1.063 0.939; H 2.147 1.724 -0.128; H 0.059 4.885 1.767; H 1.527 -1.279 -1.962; H 0.268 -0.731 -2.668; H -1.217 -2.409 0.726; H -2.355 -1.414 0.405; H 1.818 -0.934 1.895; H 1.788 -2.020 0.796", "forms_compared_with_outer_waters": {"about": "Each is from its own search, and as DFT left it. Their free energies are by ωB97M-V and B3LYP-D4's vibrations, since the learned potential's were in doubt here.", "forms": [{"form": "[Mn(C₆H₆O₇)(H₂O)₃]", "spin": "sextet", "shape": "octahedral", "donors": {"alcohol OH of C₆H₆O₇": 1, "carboxyl O (like atom 4) of C₆H₆O₇": 1, "carboxyl O (like atom 2) of C₆H₆O₇": 1, "H₂O": 3}, "the_ligands'_movable_protons_are_on": {"alcohol O, bound to the centre": 1, "carboxyl O (like atom 4)": 1}, "free_energy_kJ_per_mol": 0}, {"form": "[Mn(C₆H₆O₇)(H₂O)₅]", "spin": "sextet", "shape": "octahedral", "donors": {"carboxyl O (like atom 4) of C₆H₆O₇": 1, "H₂O": 5}, "the_ligands'_movable_protons_are_on": {"alcohol O": 1, "carboxyl O (like atom 4)": 1}, "free_energy_kJ_per_mol": 15}]}, "its_clusters_with_outer_waters": [{"hydrogen_bonds_given_to_the_outer_waters": 7, "hydrogen_bonds_taken_from_them": 6, "ωB97M-V_charge_on_them_e": 0.15, "B3LYP-D4_bonds_to_the_centre_Å": {"carboxyl O (like atom 4) of C₆H₆O₇": [2.139], "carboxyl O (like atom 2) of C₆H₆O₇": [2.175], "alcohol OH of C₆H₆O₇": [2.264], "H₂O": [2.196, 2.226, 2.238]}, "ωB97M-V_chemical_potential_less_that_with_no_outer_waters_kJ_per_mol": -20.5}], "the_first_cluster's_B3LYP-D4_atoms_Å": "Mn 0.000 0.000 0.000; O 1.361 1.789 -0.266; C 0.902 2.854 0.564; C 2.093 3.823 0.765; C 1.832 5.223 1.297; O 1.116 5.344 2.397; O 2.307 6.212 0.752; C -0.254 3.556 -0.175; C -1.459 2.731 -0.635; O -2.486 3.368 -0.963; O -1.385 1.460 -0.724; C 0.385 2.264 1.908; O 0.033 1.050 1.904; O 0.310 3.009 2.914; H 2.579 3.940 -0.212; H 2.821 3.349 1.446; H 0.165 4.007 -1.091; H -0.637 4.384 0.436; O 0.605 -0.758 -2.017; O -1.554 -1.542 0.179; O 1.504 -1.466 0.737; H 2.251 1.443 0.022; H 0.769 4.424 2.696; H 1.493 -0.415 -2.291; H -0.063 -0.412 -2.656; H -1.164 -2.347 -0.238; H -2.408 -1.338 -0.296; H 1.639 -1.552 1.723; H 1.279 -2.347 0.377; O -1.566 0.365 -3.270; H -1.707 0.802 -2.400; H -2.293 -0.273 -3.343; O 0.159 -5.795 -2.175; H -0.444 -5.855 -2.933; H 1.023 -6.054 -2.532; O 3.105 0.224 -2.532; H 3.714 -0.393 -2.964; H 3.475 0.361 -1.639; O -3.898 -0.964 -0.981; H -4.078 -0.018 -1.223; H -4.074 -1.469 -1.789; O -4.506 1.640 -1.599; H -3.764 2.271 -1.399; H -4.663 1.735 -2.551; O 3.558 0.397 0.330; H 3.002 -0.410 0.382; H 3.742 0.602 1.281; O 1.953 -1.399 3.361; H 2.263 -2.200 3.844; H 1.081 -1.141 3.757; O 3.615 0.769 3.037; H 3.050 -0.019 3.240; H 4.434 0.627 3.534; O -0.495 -0.485 4.114; H -1.111 -1.146 3.718; H -0.381 0.182 3.398; O 0.198 -3.322 -0.938; H 0.416 -2.625 -1.591; H 0.188 -4.180 -1.421; O -2.172 -2.258 2.789; H -1.956 -2.035 1.853; H -1.917 -3.188 2.888; O 2.867 -3.628 4.722; H 3.707 -3.956 4.362; H 2.261 -4.382 4.645"}, {"species": "[Mn(C₆H₅O₇)(H₂O)₄]⁻", "spin": "sextet", "spins_tried": ["sextet"], "ωB97M-V_⟨S²⟩": 8.752, "coordination_number": 6, "shape": "octahedral", "opposite_each_other": ["H₂O and H₂O", "H₂O and carboxyl O (like atom 2) of C₆H₅O₇", "H₂O and carboxyl O (like atom 4) of C₆H₅O₇"], "bonds_to_the_centre": [{"donor": "carboxyl O (like atom 2) of C₆H₅O₇", "B3LYP-D4_lengths_Å": [2.12], "ωB97M-V_bond_orders": [0.2]}, {"donor": "carboxyl O (like atom 4) of C₆H₅O₇", "B3LYP-D4_lengths_Å": [2.18], "ωB97M-V_bond_orders": [0.17]}, {"donor": "H₂O", "B3LYP-D4_lengths_Å": [2.198, 2.242, 2.25, 2.282], "ωB97M-V_bond_orders": [0.16, 0.14, 0.14, 0.13]}], "ωB97M-V_charges_e": {"Mn": 1.45, "C₆H₅O₇": -2.59, "H₂O, on average": 0.04}, "ωB97M-V_spin_on_the_centre": 4.79, "the_ligands'_movable_protons_are_on": {"alcohol O": 1}, "most_positive_proton": {"on": "O", "ωB97M-V_charge_e": 0.431, "B3LYP-D4_bond_length_Å": 0.971}, "ωB97M-V_levels_eV": {"highest filled": -9.089, "lowest empty": 0.582}, "ωB97M-V_dipole_D": 29.66, "ωB97M-V_SMD_solvation_energy_kJ_per_mol": -487.3, "B3LYP-D4_zero_point_energy_kJ_per_mol": 564.4, "symmetry_number": 1, "searched": {"relaxations by the learned potential": 616, "constitutions ranked by DFT": 64, "forms that DFT began to relax": 18}, "other_forms": [{"form": "[Mn(C₆H₅O₇)(H₂O)₃]⁻", "spin": "sextet", "shape": "octahedral", "donors": {"alcohol OH of C₆H₅O₇": 1, "carboxyl O (like atom 4) of C₆H₅O₇": 1, "carboxyl O (like atom 2) of C₆H₅O₇": 1, "H₂O": 3}, "the_ligands'_movable_protons_are_on": {"alcohol O, bound to the centre": 1}, "free_energy_above_it_with_no_outer_waters_kJ_per_mol": {"ωB97M-V": -21.0, "PBE0-D3(BJ)": -23.6, "r²SCAN-D4": -18.0, "LC-ωPBE-D3(BJ)": -28.6}}, {"form": "[Mn(C₆H₅O₇)(H₂O)₂]⁻", "spin": "sextet", "shape": "trigonal bipyramidal", "donors": {"alcohol OH of C₆H₅O₇": 1, "carboxyl O (like atom 4) of C₆H₅O₇": 1, "carboxyl O (like atom 2) of C₆H₅O₇": 1, "H₂O": 2}, "the_ligands'_movable_protons_are_on": {"alcohol O, bound to the centre": 1}, "free_energy_above_it_with_no_outer_waters_kJ_per_mol": {"ωB97M-V": -4.0, "PBE0-D3(BJ)": -12.4, "r²SCAN-D4": -2.9, "LC-ωPBE-D3(BJ)": -18.4}}], "B3LYP-D4_harmonic_wavenumbers_cm⁻¹": "32 52 65 66 76 80 93 98 103 110 113 126 131 138 158 175 185 198 204 228 241 264 271 286 292 300 317 322 328 348 355 372 384 439 466 475 499 507 536 575 613 641 657 685 752 764 816 829 844 904 946 957 965 986 1070 1088 1105 1212 1243 1286 1305 1390 1406 1421 1429 1438 1450 1550 1561 1570 1574 1602 1604 1618 2943 3062 3064 3135 3194 3344 3523 3755 3758 3807 3810 3832 3836", "B3LYP-D4_atoms_Å": "Mn 0.000 0.000 0.000; O 0.966 4.759 -1.713; C 0.582 3.539 -1.088; C -0.828 3.153 -1.574; C -0.845 2.753 -3.047; O -0.264 3.525 -3.861; O -1.431 1.679 -3.380; C 0.603 3.815 0.438; C 0.605 2.558 1.299; O -0.399 1.771 1.208; O 1.604 2.315 2.020; C 1.619 2.414 -1.425; O 1.256 1.208 -1.207; O 2.735 2.732 -1.871; H -1.463 4.046 -1.455; H -1.255 2.367 -0.949; H -0.284 4.418 0.683; H 1.502 4.404 0.662; O -1.385 -1.126 1.370; O 1.735 -0.342 1.443; O -1.628 -0.111 -1.473; O 0.709 -1.920 -0.916; H 0.722 4.650 -2.658; H -1.381 -0.823 2.292; H -1.248 -2.086 1.417; H 1.806 0.547 1.874; H 1.530 -0.964 2.158; H -1.604 0.583 -2.207; H -2.522 -0.076 -1.099; H 0.032 -2.481 -1.327; H 1.231 -2.515 -0.353", "forms_compared_with_outer_waters": {"about": "Each is from its own search, and as DFT left it. Their free energies are by ωB97M-V and the learned potential's vibrations, and are unsure by about 10 kJ/mol. ", "forms": [{"form": "[Mn(C₆H₅O₇)(H₂O)₄]⁻", "spin": "sextet", "shape": "octahedral", "donors": {"carboxyl O (like atom 4) of C₆H₅O₇": 1, "carboxyl O (like atom 2) of C₆H₅O₇": 1, "H₂O": 4}, "the_ligands'_movable_protons_are_on": {"alcohol O": 1}, "free_energy_kJ_per_mol": 0}, {"form": "[Mn(C₆H₅O₇)(H₂O)₃]⁻", "spin": "sextet", "shape": "octahedral", "donors": {"alcohol OH of C₆H₅O₇": 1, "carboxyl O (like atom 4) of C₆H₅O₇": 1, "carboxyl O (like atom 2) of C₆H₅O₇": 1, "H₂O": 3}, "the_ligands'_movable_protons_are_on": {"alcohol O, bound to the centre": 1}, "free_energy_kJ_per_mol": 9}]}, "its_clusters_with_outer_waters": [{"hydrogen_bonds_given_to_the_outer_waters": 6, "hydrogen_bonds_taken_from_them": 10, "ωB97M-V_charge_on_them_e": -0.16, "B3LYP-D4_bonds_to_the_centre_Å": {"carboxyl O (like atom 2) of C₆H₅O₇": [2.137], "carboxyl O (like atom 4) of C₆H₅O₇": [2.32], "H₂O": [2.205, 2.208, 2.225, 2.258]}, "ωB97M-V_chemical_potential_less_that_with_no_outer_waters_kJ_per_mol": -43.5}], "the_first_cluster's_B3LYP-D4_atoms_Å": "Mn 0.000 0.000 0.000; O 1.565 4.772 -1.541; C 0.999 3.602 -0.968; C -0.458 3.448 -1.449; C -0.522 3.094 -2.927; O 0.050 3.892 -3.726; O -1.100 2.025 -3.284; C 1.056 3.809 0.568; C 0.920 2.538 1.394; O -0.181 1.884 1.342; O 1.903 2.147 2.069; C 1.844 2.346 -1.352; O 1.326 1.209 -1.159; O 3.001 2.513 -1.812; H -0.950 4.420 -1.294; H -0.977 2.706 -0.847; H 0.245 4.500 0.843; H 2.017 4.281 0.807; O -1.459 -1.018 1.336; O 1.708 -0.494 1.391; O -1.758 0.365 -1.281; O 0.535 -1.872 -1.041; H 1.292 4.773 -2.481; H -1.340 -0.675 2.254; H -1.255 -1.978 1.359; H 1.904 0.341 1.874; H 1.522 -1.199 2.064; H -1.553 0.971 -2.048; H -2.373 0.871 -0.704; H 0.190 -1.972 -1.972; H 1.526 -1.941 -1.065; O 0.110 0.118 -4.894; H -0.236 0.850 -4.333; H 1.087 0.108 -4.780; O 4.413 2.378 0.817; H 3.559 2.344 1.301; H 4.141 2.452 -0.115; O 2.898 -0.072 -4.702; H 3.265 -0.516 -5.482; H 3.153 0.885 -4.792; O -0.940 0.460 3.575; H -0.569 1.043 2.869; H -0.167 0.135 4.061; O 3.197 -1.788 -0.586; H 2.882 -1.275 0.189; H 3.612 -1.114 -1.181; O -0.480 -2.139 -3.504; H -1.445 -2.202 -3.432; H -0.314 -1.312 -4.031; O -0.386 -3.525 0.931; H -0.040 -3.104 0.107; H -0.765 -4.379 0.676; O 1.133 -2.582 3.015; H 0.624 -3.078 2.332; H 1.915 -3.125 3.195; O 4.289 0.077 -2.263; H 3.862 0.939 -2.040; H 3.889 -0.144 -3.131; O 3.385 2.588 -4.665; H 3.183 2.699 -3.714; H 2.556 2.822 -5.147; O 1.001 2.970 -6.043; H 0.704 2.047 -6.110; H 0.542 3.310 -5.227; O -2.913 1.986 0.716; H -1.986 2.098 1.020; H -3.340 1.468 1.415"}], "run_times": ["a search by a learned potential (OrbMol-v2, with a cheap continuum), with single points and forces by B3LYP-D4 in C-PCM water in PySCF, 2 runs (34 to 35 atoms): 1,331 to 1,557 s each on 16 vCPUs (AMD EPYC).", "relaxation of the likeliest forms by B3LYP-D4 in C-PCM water, in PySCF, 3 runs (34 to 35 atoms): 1,939 to 3,094 s each on 16 vCPUs (AMD EPYC).", "a search by a learned potential (OrbMol-v2, with a cheap continuum), with single points by B3LYP-D4 in C-PCM water in PySCF (3 atoms): 18 s on 8 vCPUs (AMD EPYC).", "relaxation of the likeliest forms by B3LYP-D4 in C-PCM water, in PySCF (3 atoms): 17 s on 4 vCPUs (AMD EPYC).", "vibrations by B3LYP-D4 in C-PCM water, in PySCF (3 atoms): 5 s on 4 vCPUs (AMD EPYC).", "def2-TZVPD single points in PySCF, in four functionals in SMD water, and in ωB97M-V also in C-PCM and a vacuum (3 atoms): 11 s on 4 vCPUs (AMD EPYC).", "def2-TZVPD single points in PySCF, in four functionals in SMD water, and in ωB97M-V also in C-PCM and a vacuum, 2 runs (34 to 35 atoms): 1,135 to 1,786 s each on 16 vCPUs (AMD EPYC, Intel Xeon).", "def2-TZVPD single points in PySCF, in four functionals in SMD water, and in ωB97M-V also in C-PCM and a vacuum, 6 runs (25 to 32 atoms): 1,650 to 2,676 s each on 8 vCPUs (AMD EPYC, Intel Xeon).", "vibrations by B3LYP-D4 in C-PCM water, in PySCF, 6 runs (28 to 35 atoms): 935 to 2,030 s each on 32 vCPUs (AMD EPYC, Intel Xeon).", "a search of outer waters by a learned potential (OrbMol-v2, with a cheap continuum), 4 runs (64 to 71 atoms): 754 to 1,723 s each on 32 vCPUs (AMD EPYC, Intel Xeon).", "relaxation with outer waters by B3LYP-D4 in C-PCM water, in PySCF, 6 runs (64 to 71 atoms): 1,609 to 3,432 s each on 32 vCPUs (AMD EPYC, Intel Xeon).", "def2-TZVPD single points in PySCF, in three functionals in SMD water, 4 runs (64 to 71 atoms): 1,442 to 2,842 s each on 60 vCPUs (AMD EPYC, Intel Xeon).", "vibrations with outer waters by B3LYP-D4 in C-PCM water, in PySCF, 23 runs (65 to 71 atoms): 2,583 to 5,706 s each on 32 vCPUs (AMD EPYC, Intel Xeon).", "a search by a learned potential (OrbMol-v2, with a cheap continuum and a closed-shell stand-in for the centre), with single points and forces by B3LYP-D4 in C-PCM water in PySCF (34 atoms): 1,775 s on 16 vCPUs (AMD EPYC).", "vibrations by B3LYP-D4 in C-PCM water, in PySCF (25 atoms): 1,295 s on 16 vCPUs (AMD EPYC).", "a search of outer waters by a learned potential (OrbMol-v2, with a cheap continuum), with a closed-shell stand-in for the centre, 2 runs (64 to 67 atoms): 1,941 to 1,979 s each on 32 vCPUs (AMD EPYC)."]}